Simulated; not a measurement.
{"material": "amorphous Si₀.₇Hf₀.₃O₂ on InSb", "family": "amorphous insulators on silicon, germanium and other cubic channels", "design": {"channel": "InSb", "host": "Si", "guest": "Hf", "share": 0.3, "nitrogen": 0}, "what": "one periodic stack of amorphous Si₀.₇Hf₀.₃O₂ and InSb(001), with two interfaces", "formula": "Hf19In48O140Sb40Si45", "method": "A stack is periodic, with two abrupt interfaces on InSb(001), and has no native oxide, interlayer, hydrogen or fixed charge. Both of the channel's faces end in In. The insulator has just enough extra anions to take the electrons of the faces' cut bonds. The insulator was melted and quenched between the faces by the learned potential PET-MAD, with every mass set to 25 u, under restraints that keep the channel whole, its back bonds free of anions, the anions apart and the film unpolarised. Then r²SCAN relaxed it for up to about eight steps at one k-point, with the channel's inner planes held, and lined up the two sides by the potentials at their atoms. The insulator's edges are medians over 6 cells of the glass alone, which PET-MAD quenched and r²SCAN relaxed. They are from PBE0 with 1/ε∞ of exact exchange, in one snapshot of PET-MAD's zero-point and 300 K vibrations. The channel's edges are HSE06's at r²SCAN's lattice, with the valence edge raised as spin–orbit coupling raises r²SCAN's. The code is our DFT code, but for the channel's lattice and spin–orbit shift and the glass's ε∞, which are VASP's.", "check_against_measurements": {"summary": "This method failed its check, against internal photoemission from one group on 12 channels and photoemission from seven groups on silicon. Between channels, a change in the insulator's conduction edge over the channel's valence edge was 0.68 eV off (root mean square), where 0.5 was allowed and predicting no change gives 0.70. A change of insulator was 0.69 eV off for electrons, against 0.64, and 0.87 for holes, against 0.92. Without silica, both were about twice as far off as predicting no change. Against internal photoemission, the conduction edges of insulators other than silica lay 0.5 eV too low on silicon, on average, and 0.5 eV too high on germanium. Barriers for holes were 0.7 eV too high on average, and Al₂O₃'s and HfO₂'s on silicon 0.9 to 2.3 eV too high. Nine of the alloy channels weren't compared, SiGe among them. The channel's gap, which the barrier for electrons subtracts, is unchecked, as are the density, the permittivity and the bonds.", "properties": {}}, "caveats": ["The potential feels no long-range field, and it sets where the ions near the interface end up, and so the interface's dipole. Melting eight pairs again in r²SCAN moved their mean barriers by up to 0.7 eV, and the standard errors leave that out.", "A stack has a gap if r²SCAN gives it over 0.3 eV at its one k-point. The others are averaged in, and the mean is unsound if they are the majority.", "By our own rule, a cell is partly crystallised if its cations' strongest Bragg peak is over half a perfect crystal's. Glassy ones have 0.15 to 0.4 of it, and some lie between.", "The hybrid's gaps of these glasses can miss those of real films by about 2 eV either way. Silica's is 9.9 eV against a measured 8.9 (Afanas'ev and Stesmans, 2000)."], "caution": "Some of these results are doubtful; see the notes after them.", "this_stack": {"electron_barrier_ev": 4.218, "hole_barrier_ev": 4.212, "r2scan_gap_at_one_k_point_ev": 0.044}, "mean_of_all_stacks": {"electron_barrier_ev": 4.576, "hole_barrier_ev": 3.854, "percent_with_a_gap": 80.0}, "partly_crystallised": false, "strongest_bragg_peak_of_the_cations": 0.183, "mean_atom_of_the_channel_faces": {"bonds_to_insulator_anions": 2.5, "bonds_to_insulator_cations": 0.438, "bonds_along_the_face": 0.0, "share_with_under_four_bonds": 0.062}, "largest_force_left_ev_angstrom": 0.424, "quench_ps": 13.8, "structure_from_learned_potential": {"lattice_angstrom": [[13.113, 0.0, 0.0], [0.0, 13.113, 0.0], [0.0, 0.0, 35.808]], "sites_fractional": [["In", 0.9985, 0.9958, 0.468], ["In", 0.2879, 0.2818, 0.453], ["In", 0.0255, 0.5042, 0.4464], ["In", 0.2518, 0.7213, 0.444], ["In", 0.4521, 0.9607, 0.446], ["In", 0.7855, 0.275, 0.4498], ["In", 0.5405, 0.4729, 0.4882], ["In", 0.7184, 0.7065, 0.4489], ["Sb", 0.1397, 0.3699, 0.4045], ["Sb", 0.3752, 0.1294, 0.4084], ["Sb", 0.1172, 0.8729, 0.4154], ["Sb", 0.3989, 0.5967, 0.4129], ["Sb", 0.6226, 0.3844, 0.4181], ["Sb", 0.8881, 0.1167, 0.4137], ["Sb", 0.6181, 0.8669, 0.4098], ["Sb", 0.8799, 0.6245, 0.4082], ["In", 0.9999, 0.2468, 0.3654], ["In", 0.2412, 0.9958, 0.3671], ["In", 0.001, 0.7564, 0.3653], ["In", 0.2595, 0.5085, 0.3644], ["In", 0.5083, 0.2577, 0.3668], ["In", 0.7504, 0.0001, 0.3677], ["In", 0.4896, 0.7403, 0.3657], ["In", 0.7469, 0.498, 0.3666], ["Sb", 0.125, 0.125, 0.3204], ["Sb", 0.375, 0.375, 0.3204], ["Sb", 0.125, 0.625, 0.3204], ["Sb", 0.375, 0.875, 0.3204], ["Sb", 0.625, 0.125, 0.3204], ["Sb", 0.875, 0.375, 0.3204], ["Sb", 0.625, 0.625, 0.3204], ["Sb", 0.875, 0.875, 0.3204], ["In", 0.0, 0.0, 0.2747], ["In", 0.25, 0.25, 0.2747], ["In", 0.0, 0.5, 0.2747], ["In", 0.25, 0.75, 0.2747], ["In", 0.5, 0.0, 0.2747], ["In", 0.75, 0.25, 0.2747], ["In", 0.5, 0.5, 0.2747], ["In", 0.75, 0.75, 0.2747], ["Sb", 0.125, 0.375, 0.2289], ["Sb", 0.375, 0.125, 0.2289], ["Sb", 0.125, 0.875, 0.2289], ["Sb", 0.375, 0.625, 0.2289], ["Sb", 0.625, 0.375, 0.2289], ["Sb", 0.875, 0.125, 0.2289], ["Sb", 0.625, 0.875, 0.2289], ["Sb", 0.875, 0.625, 0.2289], ["In", 0.0, 0.25, 0.1831], ["In", 0.25, 0.0, 0.1831], ["In", 0.0, 0.75, 0.1831], ["In", 0.25, 0.5, 0.1831], ["In", 0.5, 0.25, 0.1831], ["In", 0.75, 0.0, 0.1831], ["In", 0.5, 0.75, 0.1831], ["In", 0.75, 0.5, 0.1831], ["Sb", 0.125, 0.125, 0.1373], ["Sb", 0.375, 0.375, 0.1373], ["Sb", 0.125, 0.625, 0.1373], ["Sb", 0.375, 0.875, 0.1373], ["Sb", 0.625, 0.125, 0.1373], ["Sb", 0.875, 0.375, 0.1373], ["Sb", 0.625, 0.625, 0.1373], ["Sb", 0.875, 0.875, 0.1373], ["In", 0.0093, 0.9904, 0.0902], ["In", 0.2583, 0.2419, 0.0917], ["In", 0.9947, 0.5083, 0.0915], ["In", 0.2499, 0.7482, 0.091], ["In", 0.5104, 0.9914, 0.0951], ["In", 0.7445, 0.2513, 0.0918], ["In", 0.489, 0.5091, 0.0916], ["In", 0.7632, 0.7365, 0.0921], ["Sb", 0.1143, 0.3634, 0.0501], ["Sb", 0.4053, 0.1316, 0.0518], ["Sb", 0.1173, 0.8561, 0.0434], ["Sb", 0.3563, 0.6127, 0.044], ["Sb", 0.6161, 0.3779, 0.0489], ["Sb", 0.8587, 0.1087, 0.0483], ["Sb", 0.6536, 0.8858, 0.0539], ["Sb", 0.9034, 0.6452, 0.0417], ["In", 0.9545, 0.2672, 0.0104], ["In", 0.2781, 0.9817, 0.0226], ["In", 0.9362, 0.8243, 0.9633], ["In", 0.2092, 0.4439, 0.9885], ["In", 0.5473, 0.2229, 0.9972], ["In", 0.7583, 0.0148, 0.9857], ["In", 0.4953, 0.7661, 0.0289], ["In", 0.7672, 0.5018, 0.0152], ["O", 0.1538, 0.1068, 0.8567], ["O", 0.611, 0.3501, 0.7927], ["O", 0.0055, 0.1965, 0.9572], ["Hf", 0.7618, 0.902, 0.6047], ["O", 0.0385, 0.3815, 0.6249], ["Hf", 0.5662, 0.9348, 0.8779], ["O", 0.3632, 0.4189, 0.9836], ["O", 0.3244, 0.7286, 0.6293], ["O", 0.7199, 0.0528, 0.7984], ["O", 0.6282, 0.6086, 0.4824], ["O", 0.3387, 0.8521, 0.4604], ["O", 0.1407, 0.6924, 0.9105], ["O", 0.3422, 0.6194, 0.795], ["O", 0.9704, 0.5733, 0.9163], ["O", 0.2653, 0.7061, 0.5055], ["O", 0.5034, 0.4861, 0.6771], ["Si", 0.913, 0.1568, 0.9281], ["O", 0.8283, 0.7043, 0.9297], ["O", 0.2656, 0.0973, 0.5366], ["O", 0.7819, 0.2261, 0.6418], ["O", 0.8601, 0.057, 0.9439], ["Si", 0.3021, 0.8811, 0.7642], ["O", 0.4974, 0.0592, 0.6938], ["Si", 0.3181, 0.3982, 0.5188], ["Si", 0.3368, 0.8937, 0.8527], ["O", 0.0655, 0.1149, 0.7463], ["O", 0.2672, 0.5096, 0.5248], ["Si", 0.8736, 0.3873, 0.5102], ["O", 0.6054, 0.05, 0.9834], ["Si", 0.9805, 0.0612, 0.7723], ["Si", 0.71, 0.4481, 0.5555], ["O", 0.657, 0.8326, 0.9014], ["Si", 0.263, 0.3121, 0.9071], ["Si", 0.3987, 0.4639, 0.9437], ["Si", 0.8447, 0.6683, 0.6412], ["O", 0.1125, 0.6187, 0.7541], ["O", 0.6279, 0.2457, 0.5958], ["O", 0.8261, 0.0259, 0.6237], ["O", 0.8765, 0.9083, 0.4844], ["O", 0.6241, 0.969, 0.6056], ["O", 0.1663, 0.6638, 0.8324], ["O", 0.4953, 0.8305, 0.6284], ["Si", 0.4659, 0.0329, 0.7366], ["O", 0.7056, 0.7197, 0.7697], ["O", 0.6908, 0.2055, 0.7537], ["Si", 0.7759, 0.1509, 0.7796], ["Si", 0.515, 0.5917, 0.6999], ["O", 0.6106, 0.3905, 0.5367], ["Si", 0.439, 0.8477, 0.9575], ["O", 0.6428, 0.8698, 0.8148], ["Hf", 0.5018, 0.2785, 0.567], ["Hf", 0.9628, 0.2376, 0.8339], ["Si", 0.6255, 0.7512, 0.8023], ["Si", 0.3587, 0.5323, 0.8256], ["Si", 0.6887, 0.5908, 0.8637], ["Hf", 0.3602, 0.8409, 0.5159], ["O", 0.6477, 0.4831, 0.8481], ["O", 0.3948, 0.88, 0.9985], ["O", 0.489, 0.1832, 0.5259], ["O", 0.3662, 0.5918, 0.8647], ["Si", 0.1433, 0.104, 0.5424], ["O", 0.5597, 0.978, 0.759], ["O", 0.3202, 0.2994, 0.7626], ["O", 0.3301, 0.0401, 0.6405], ["O", 0.4947, 0.5677, 0.5383], ["Si", 0.7136, 0.3037, 0.6182], ["O", 0.0341, 0.7904, 0.7246], ["O", 0.4494, 0.9255, 0.5671], ["Hf", 0.0125, 0.2984, 0.5808], ["O", 0.491, 0.6385, 0.6048], ["O", 0.6471, 0.6858, 0.84], ["O", 0.2789, 0.1814, 0.9072], ["O", 0.4375, 0.1365, 0.7591], ["Si", 0.0907, 0.6377, 0.7971], ["O", 0.8274, 0.8795, 0.5564], ["O", 0.0916, 0.3085, 0.8096], ["Hf", 0.0932, 0.7818, 0.8585], ["Si", 0.5398, 0.0617, 0.9446], ["O", 0.9869, 0.939, 0.7715], ["Hf", 0.6872, 0.7539, 0.945], ["O", 0.2344, 0.3168, 0.5042], ["Hf", 0.056, 0.6508, 0.7008], ["O", 0.6075, 0.0586, 0.9074], ["O", 0.7294, 0.7743, 0.5039], ["O", 0.6891, 0.2444, 0.9718], ["O", 0.5115, 0.3, 0.7319], ["O", 0.796, 0.4788, 0.5255], ["O", 0.6886, 0.3882, 0.7239], ["O", 0.3599, 0.7831, 0.9338], ["O", 0.9686, 0.133, 0.8857], ["O", 0.2064, 0.1013, 0.9941], ["Si", 0.5321, 0.5448, 0.5803], ["Si", 0.0926, 0.5791, 0.9242], ["O", 0.0496, 0.9296, 0.8638], ["Si", 0.7683, 0.3204, 0.953], ["O", 0.7616, 0.8567, 0.9747], ["Hf", 0.6063, 0.6974, 0.5295], ["Si", 0.5381, 0.3997, 0.6481], ["Si", 0.4469, 0.7206, 0.6342], ["O", 0.3987, 0.4011, 0.4824], ["O", 0.9246, 0.667, 0.6755], ["O", 0.1369, 0.5919, 0.4731], ["O", 0.8284, 0.2301, 0.8097], ["O", 0.9072, 0.6444, 0.6023], ["O", 0.0784, 0.0815, 0.505], ["O", 0.6745, 0.5876, 0.9745], ["O", 0.5105, 0.7327, 0.7876], ["O", 0.1145, 0.0157, 0.574], ["Si", 0.2391, 0.9762, 0.657], ["O", 0.0598, 0.8211, 0.5783], ["O", 0.0274, 0.5429, 0.8154], ["O", 0.343, 0.7711, 0.7501], ["O", 0.4892, 0.7666, 0.5131], ["O", 0.8459, 0.3699, 0.9854], ["O", 0.5224, 0.472, 0.9429], ["O", 0.6635, 0.384, 0.65], ["O", 0.9251, 0.1879, 0.5967], ["Si", 0.6364, 0.5158, 0.9399], ["O", 0.6298, 0.5442, 0.7803], ["O", 0.4446, 0.8498, 0.8663], ["O", 0.9039, 0.4038, 0.6804], ["O", 0.8392, 0.2558, 0.9235], ["O", 0.3408, 0.5715, 0.9382], ["Si", 0.1522, 0.9004, 0.5779], ["O", 0.4752, 0.6854, 0.6754], ["O", 0.7916, 0.7809, 0.6351], ["O", 0.4461, 0.5959, 0.7368], ["Si", 0.4125, 0.6815, 0.7669], ["O", 0.1479, 0.5028, 0.8954], ["Hf", 0.2979, 0.679, 0.9015], ["O", 0.2008, 0.3246, 0.8691], ["O", 0.6585, 0.5578, 0.5719], ["O", 0.7149, 0.4212, 0.934], ["O", 0.871, 0.1027, 0.7563], ["O", 0.1124, 0.6151, 0.5465], ["O", 0.1186, 0.555, 0.9669], ["O", 0.3228, 0.189, 0.8343], ["O", 0.5481, 0.0246, 0.8334], ["Si", 0.2748, 0.1182, 0.8658], ["O", 0.8088, 0.2828, 0.5062], ["O", 0.1089, 0.0375, 0.9215], ["O", 0.5397, 0.777, 0.9679], ["O", 0.4355, 0.1583, 0.5955], ["Si", 0.6989, 0.6071, 0.7505], ["Si", 0.0265, 0.401, 0.67], ["Si", 0.2336, 0.7862, 0.6507], ["Si", 0.0613, 0.8448, 0.7622], ["Si", 0.5442, 0.8843, 0.5917], ["O", 0.6225, 0.8004, 0.5727], ["O", 0.075, 0.5053, 0.6845], ["Si", 0.1953, 0.6042, 0.5134], ["O", 0.2456, 0.874, 0.5514], ["O", 0.1198, 0.2117, 0.5623], ["O", 0.9186, 0.7328, 0.519], ["O", 0.9956, 0.0985, 0.8148], ["Hf", 0.2464, 0.3012, 0.8098], ["O", 0.4819, 0.294, 0.6489], ["O", 0.4684, 0.1585, 0.9529], ["O", 0.8046, 0.5598, 0.737], ["Si", 0.4028, 0.2399, 0.7371], ["O", 0.044, 0.7639, 0.7991], ["O", 0.9745, 0.3603, 0.8662], ["O", 0.767, 0.3837, 0.5886], ["O", 0.3625, 0.9644, 0.7396], ["O", 0.2485, 0.819, 0.8697], ["O", 0.9672, 0.3828, 0.5389], ["Si", 0.84, 0.8289, 0.5155], ["O", 0.3804, 0.3663, 0.5556], ["Hf", 0.9958, 0.6945, 0.5632], ["O", 0.9581, 0.7328, 0.8737], ["Si", 0.5859, 0.4607, 0.8092], ["O", 0.3638, 0.3808, 0.9111], ["Hf", 0.157, 0.156, 0.95], ["O", 0.4241, 0.9815, 0.5018], ["O", 0.633, 0.6072, 0.7114], ["O", 0.1481, 0.7096, 0.662], ["O", 0.1943, 0.8896, 0.623], ["O", 0.9085, 0.4132, 0.4677], ["Hf", 0.4074, 0.0718, 0.5477], ["O", 0.5172, 0.4412, 0.6045], ["O", 0.1943, 0.3132, 0.9456], ["O", 0.7642, 0.5776, 0.6502], ["O", 0.3305, 0.9002, 0.808], ["O", 0.3513, 0.2095, 0.6974], ["Si", 0.6157, 0.9874, 0.799], ["Si", 0.6261, 0.311, 0.7495], ["O", 0.268, 0.8729, 0.6811], ["Hf", 0.4303, 0.1478, 0.6558], ["O", 0.9395, 0.1315, 0.6688], ["O", 0.8111, 0.5921, 0.8687], ["Si", 0.0659, 0.0424, 0.8788], ["Hf", 0.7778, 0.4745, 0.691], ["O", 0.4649, 0.4712, 0.8174], ["O", 0.08, 0.3013, 0.6893], ["O", 0.4767, 0.9508, 0.9349], ["O", 0.1792, 0.8859, 0.7632], ["O", 0.6419, 0.6026, 0.9065], ["Si", 0.8911, 0.6507, 0.8959], ["O", 0.2633, 0.4512, 0.8214], ["Si", 0.8678, 0.1387, 0.6323], ["Hf", 0.0657, 0.155, 0.6942], ["O", 0.3255, 0.0081, 0.8711], ["O", 0.1513, 0.0463, 0.6725], ["Hf", 0.0894, 0.4399, 0.8492]]}, "structure_after_r2scan": {"lattice_angstrom": [[13.113, 0.0, 0.0], [0.0, 13.113, 0.0], [0.0, 0.0, 35.808]], "sites_fractional": [["In", 0.0057, 0.0035, 0.4692], ["In", 0.2973, 0.2822, 0.4569], ["In", 0.0349, 0.5065, 0.4477], ["In", 0.2553, 0.7264, 0.4439], ["In", 0.4617, 0.9635, 0.4444], ["In", 0.7974, 0.277, 0.4497], ["In", 0.5506, 0.4745, 0.4879], ["In", 0.727, 0.7071, 0.4485], ["Sb", 0.1477, 0.3686, 0.4066], ["Sb", 0.3769, 0.132, 0.4091], ["Sb", 0.1199, 0.8761, 0.4165], ["Sb", 0.4004, 0.5983, 0.4134], ["Sb", 0.6313, 0.3823, 0.4186], ["Sb", 0.8939, 0.1173, 0.4133], ["Sb", 0.6246, 0.8649, 0.4091], ["Sb", 0.8879, 0.6232, 0.4087], ["In", 0.005, 0.2511, 0.3659], ["In", 0.2434, 0.9975, 0.3675], ["In", 0.0044, 0.7593, 0.3656], ["In", 0.2611, 0.5092, 0.3647], ["In", 0.5107, 0.2592, 0.3673], ["In", 0.7534, 0.0014, 0.3677], ["In", 0.4911, 0.741, 0.3657], ["In", 0.7506, 0.4997, 0.3669], ["Sb", 0.125, 0.125, 0.3204], ["Sb", 0.375, 0.375, 0.3204], ["Sb", 0.125, 0.625, 0.3204], ["Sb", 0.375, 0.875, 0.3204], ["Sb", 0.625, 0.125, 0.3204], ["Sb", 0.875, 0.375, 0.3204], ["Sb", 0.625, 0.625, 0.3204], ["Sb", 0.875, 0.875, 0.3204], ["In", 0.0, 0.0, 0.2747], ["In", 0.25, 0.25, 0.2747], ["In", 0.0, 0.5, 0.2747], ["In", 0.25, 0.75, 0.2747], ["In", 0.5, 0.0, 0.2747], ["In", 0.75, 0.25, 0.2747], ["In", 0.5, 0.5, 0.2747], ["In", 0.75, 0.75, 0.2747], ["Sb", 0.125, 0.375, 0.2289], ["Sb", 0.375, 0.125, 0.2289], ["Sb", 0.125, 0.875, 0.2289], ["Sb", 0.375, 0.625, 0.2289], ["Sb", 0.625, 0.375, 0.2289], ["Sb", 0.875, 0.125, 0.2289], ["Sb", 0.625, 0.875, 0.2289], ["Sb", 0.875, 0.625, 0.2289], ["In", 0.0, 0.25, 0.1831], ["In", 0.25, 0.0, 0.1831], ["In", 0.0, 0.75, 0.1831], ["In", 0.25, 0.5, 0.1831], ["In", 0.5, 0.25, 0.1831], ["In", 0.75, 0.0, 0.1831], ["In", 0.5, 0.75, 0.1831], ["In", 0.75, 0.5, 0.1831], ["Sb", 0.125, 0.125, 0.1373], ["Sb", 0.375, 0.375, 0.1373], ["Sb", 0.125, 0.625, 0.1373], ["Sb", 0.375, 0.875, 0.1373], ["Sb", 0.625, 0.125, 0.1373], ["Sb", 0.875, 0.375, 0.1373], ["Sb", 0.625, 0.625, 0.1373], ["Sb", 0.875, 0.875, 0.1373], ["In", 0.003, 0.9947, 0.0884], ["In", 0.2523, 0.246, 0.092], ["In", 0.9937, 0.5085, 0.0907], ["In", 0.2461, 0.7513, 0.0906], ["In", 0.5041, 0.9984, 0.094], ["In", 0.7477, 0.2484, 0.0902], ["In", 0.4869, 0.5102, 0.0914], ["In", 0.7668, 0.7343, 0.0917], ["Sb", 0.1094, 0.3627, 0.0475], ["Sb", 0.3927, 0.1345, 0.0498], ["Sb", 0.1073, 0.8532, 0.0422], ["Sb", 0.35, 0.6106, 0.0433], ["Sb", 0.619, 0.3828, 0.0475], ["Sb", 0.8459, 0.1018, 0.0422], ["Sb", 0.6501, 0.887, 0.0533], ["Sb", 0.9069, 0.6495, 0.0395], ["In", 0.9498, 0.2638, 0.0079], ["In", 0.2625, 0.9857, 0.0209], ["In", 0.9198, 0.8768, 0.9545], ["In", 0.205, 0.4442, 0.9859], ["In", 0.5362, 0.2372, 0.9976], ["In", 0.7313, 0.0543, 0.9703], ["In", 0.4873, 0.7667, 0.0298], ["In", 0.7669, 0.5079, 0.0118], ["O", 0.1559, 0.1178, 0.8458], ["O", 0.6159, 0.3516, 0.79], ["O", 0.9996, 0.2024, 0.9513], ["Hf", 0.7831, 0.8956, 0.6039], ["O", 0.0541, 0.3815, 0.6253], ["Hf", 0.5537, 0.9408, 0.8843], ["O", 0.3592, 0.4198, 0.9805], ["O", 0.3409, 0.7325, 0.6261], ["O", 0.7163, 0.0701, 0.8016], ["O", 0.6396, 0.6114, 0.4824], ["O", 0.3538, 0.8501, 0.4588], ["O", 0.1406, 0.698, 0.9092], ["O", 0.358, 0.6311, 0.7938], ["O", 0.9643, 0.5951, 0.9214], ["O", 0.2715, 0.7159, 0.5056], ["O", 0.5182, 0.4866, 0.6758], ["Si", 0.9101, 0.1695, 0.9207], ["O", 0.8215, 0.7293, 0.9276], ["O", 0.2783, 0.1073, 0.5312], ["O", 0.7946, 0.2194, 0.638], ["O", 0.8546, 0.0665, 0.9337], ["Si", 0.3118, 0.8838, 0.7622], ["O", 0.5049, 0.0657, 0.6943], ["Si", 0.3265, 0.4089, 0.5197], ["Si", 0.3348, 0.8997, 0.851], ["O", 0.0586, 0.1233, 0.7479], ["O", 0.2796, 0.5222, 0.5259], ["Si", 0.885, 0.3856, 0.5096], ["O", 0.5797, 0.0581, 0.9911], ["Si", 0.9781, 0.0578, 0.7722], ["Si", 0.7212, 0.4471, 0.554], ["O", 0.6445, 0.8336, 0.8995], ["Si", 0.2604, 0.318, 0.9038], ["Si", 0.3921, 0.4698, 0.9412], ["Si", 0.8622, 0.6666, 0.64], ["O", 0.134, 0.6243, 0.7534], ["O", 0.638, 0.2438, 0.5934], ["O", 0.8525, 0.0216, 0.6188], ["O", 0.8834, 0.9181, 0.4867], ["O", 0.6498, 0.9703, 0.6078], ["O", 0.1742, 0.6699, 0.8326], ["O", 0.5122, 0.8345, 0.6262], ["Si", 0.4712, 0.0422, 0.7373], ["O", 0.725, 0.7165, 0.767], ["O", 0.6933, 0.2053, 0.7491], ["Si", 0.7762, 0.154, 0.7769], ["Si", 0.5291, 0.5936, 0.6981], ["O", 0.6207, 0.3916, 0.5358], ["Si", 0.4261, 0.8516, 0.9594], ["O", 0.6667, 0.873, 0.8067], ["Hf", 0.5069, 0.281, 0.5688], ["Hf", 0.9659, 0.2499, 0.8273], ["Si", 0.6438, 0.7547, 0.7982], ["Si", 0.3717, 0.5424, 0.8243], ["Si", 0.6952, 0.5954, 0.8618], ["Hf", 0.3755, 0.8422, 0.5146], ["O", 0.6637, 0.4861, 0.8445], ["O", 0.3826, 0.8799, 0.0005], ["O", 0.4969, 0.1895, 0.5261], ["O", 0.3735, 0.6009, 0.8637], ["Si", 0.1589, 0.1113, 0.5421], ["O", 0.5617, 0.9895, 0.7614], ["O", 0.3252, 0.3121, 0.7587], ["O", 0.3389, 0.0413, 0.6411], ["O", 0.5067, 0.5677, 0.5368], ["Si", 0.7254, 0.2993, 0.6158], ["O", 0.0449, 0.7893, 0.722], ["O", 0.4779, 0.9376, 0.5659], ["Hf", 0.0287, 0.3032, 0.5802], ["O", 0.5103, 0.6461, 0.6011], ["O", 0.6575, 0.6895, 0.8365], ["O", 0.2744, 0.1878, 0.9012], ["O", 0.4402, 0.1478, 0.7578], ["Si", 0.1041, 0.6433, 0.7959], ["O", 0.8591, 0.8515, 0.5582], ["O", 0.0953, 0.3196, 0.8052], ["Hf", 0.0926, 0.79, 0.8564], ["Si", 0.5198, 0.0668, 0.9509], ["O", 0.9959, 0.9384, 0.7687], ["Hf", 0.6813, 0.7679, 0.9455], ["O", 0.2378, 0.3325, 0.5052], ["Hf", 0.0749, 0.6489, 0.6998], ["O", 0.6091, 0.0543, 0.9195], ["O", 0.744, 0.7749, 0.5031], ["O", 0.6881, 0.2319, 0.9681], ["O", 0.5181, 0.3069, 0.7282], ["O", 0.8069, 0.4774, 0.5238], ["O", 0.6982, 0.3893, 0.7215], ["O", 0.3508, 0.7862, 0.9346], ["O", 0.9648, 0.152, 0.8783], ["O", 0.1958, 0.0893, 0.9839], ["Si", 0.5458, 0.5463, 0.5786], ["Si", 0.0878, 0.5897, 0.9251], ["O", 0.0495, 0.9368, 0.8544], ["Si", 0.7615, 0.3204, 0.9511], ["O", 0.7441, 0.8882, 0.969], ["Hf", 0.6223, 0.6997, 0.5304], ["Si", 0.5518, 0.4002, 0.6469], ["Si", 0.4637, 0.7247, 0.6315], ["O", 0.4054, 0.4065, 0.4826], ["O", 0.9449, 0.6615, 0.6732], ["O", 0.149, 0.5965, 0.4726], ["O", 0.8354, 0.2406, 0.8018], ["O", 0.9207, 0.6511, 0.5997], ["O", 0.0865, 0.0866, 0.5066], ["O", 0.6726, 0.5981, 0.9716], ["O", 0.5287, 0.7392, 0.7827], ["O", 0.1397, 0.0252, 0.5752], ["Si", 0.2519, 0.9746, 0.6588], ["O", 0.0821, 0.831, 0.5725], ["O", 0.0342, 0.5513, 0.8122], ["O", 0.3585, 0.7774, 0.7468], ["O", 0.5044, 0.7684, 0.5144], ["O", 0.8381, 0.3675, 0.9837], ["O", 0.5144, 0.487, 0.9412], ["O", 0.6764, 0.3792, 0.6481], ["O", 0.941, 0.1909, 0.5933], ["Si", 0.6306, 0.5238, 0.9381], ["O", 0.6411, 0.5434, 0.7764], ["O", 0.4376, 0.8534, 0.8686], ["O", 0.9192, 0.3984, 0.6801], ["O", 0.8321, 0.266, 0.9189], ["O", 0.3276, 0.5737, 0.9352], ["Si", 0.1742, 0.9086, 0.5777], ["O", 0.4906, 0.6855, 0.6723], ["O", 0.8076, 0.7795, 0.6368], ["O", 0.4579, 0.6005, 0.7343], ["Si", 0.4279, 0.6884, 0.7643], ["O", 0.1298, 0.5079, 0.8953], ["Hf", 0.296, 0.6861, 0.899], ["O", 0.1991, 0.3367, 0.8657], ["O", 0.6722, 0.5589, 0.5701], ["O", 0.7004, 0.4207, 0.9356], ["O", 0.8664, 0.0901, 0.7562], ["O", 0.1169, 0.6236, 0.5455], ["O", 0.1178, 0.5615, 0.9671], ["O", 0.3271, 0.2035, 0.8302], ["O", 0.5575, 0.0126, 0.837], ["Si", 0.2742, 0.1285, 0.8594], ["O", 0.8204, 0.281, 0.5062], ["O", 0.1003, 0.0521, 0.9081], ["O", 0.5319, 0.7874, 0.9678], ["O", 0.4394, 0.1588, 0.5947], ["Si", 0.714, 0.6053, 0.7478], ["Si", 0.0423, 0.3979, 0.6705], ["Si", 0.2507, 0.7856, 0.6495], ["Si", 0.0713, 0.8452, 0.7595], ["Si", 0.5672, 0.892, 0.5915], ["O", 0.6465, 0.8084, 0.5717], ["O", 0.0908, 0.5016, 0.6857], ["Si", 0.2034, 0.6124, 0.5138], ["O", 0.2734, 0.8876, 0.5531], ["O", 0.1385, 0.2192, 0.5624], ["O", 0.9388, 0.7313, 0.5109], ["O", 0.9904, 0.094, 0.816], ["Hf", 0.2511, 0.3161, 0.8058], ["O", 0.492, 0.2961, 0.6449], ["O", 0.4568, 0.1708, 0.9528], ["O", 0.8193, 0.5562, 0.7343], ["Si", 0.4084, 0.2495, 0.7346], ["O", 0.0536, 0.7664, 0.7967], ["O", 0.968, 0.3686, 0.8603], ["O", 0.7778, 0.3817, 0.5868], ["O", 0.3672, 0.9739, 0.7392], ["O", 0.2437, 0.8308, 0.8687], ["O", 0.9805, 0.3842, 0.5375], ["Si", 0.857, 0.8249, 0.5137], ["O", 0.3895, 0.3739, 0.5558], ["Hf", 0.0031, 0.7102, 0.5603], ["O", 0.9583, 0.7438, 0.8731], ["Si", 0.5977, 0.4638, 0.8067], ["O", 0.3616, 0.386, 0.9081], ["Hf", 0.1494, 0.1574, 0.9422], ["O", 0.4348, 0.9833, 0.5001], ["O", 0.6475, 0.6094, 0.7087], ["O", 0.1682, 0.7059, 0.6611], ["O", 0.2064, 0.8904, 0.6235], ["O", 0.9173, 0.4098, 0.4664], ["Hf", 0.418, 0.075, 0.5459], ["O", 0.5312, 0.4451, 0.6037], ["O", 0.1905, 0.3158, 0.9417], ["O", 0.7829, 0.5738, 0.6479], ["O", 0.3381, 0.8975, 0.8063], ["O", 0.3582, 0.2167, 0.6947], ["Si", 0.6243, 0.9887, 0.8003], ["Si", 0.6324, 0.3138, 0.7466], ["O", 0.286, 0.8696, 0.6805], ["Hf", 0.4385, 0.15, 0.6551], ["O", 0.9572, 0.1329, 0.6653], ["O", 0.816, 0.6005, 0.8701], ["Si", 0.0577, 0.056, 0.8645], ["Hf", 0.7931, 0.4708, 0.6889], ["O", 0.4783, 0.4815, 0.8164], ["O", 0.0965, 0.2979, 0.6895], ["O", 0.455, 0.961, 0.9376], ["O", 0.1889, 0.8865, 0.7601], ["O", 0.6397, 0.6035, 0.903], ["Si", 0.8892, 0.6674, 0.8972], ["O", 0.2773, 0.4614, 0.8189], ["Si", 0.8854, 0.1367, 0.6285], ["Hf", 0.0764, 0.1529, 0.695], ["O", 0.3263, 0.0188, 0.8652], ["O", 0.1646, 0.0408, 0.6769], ["Hf", 0.0868, 0.4472, 0.8476]]}, "definitions": "The barrier for holes is the channel's valence edge less the insulator's, and that for electrons is the insulator's conduction edge less the channel's. By our own rule, the glass's valence edge passes over one filled level for every 20 anions, which in oxides usually puts it 0.2 to 0.7 eV under the highest, and with nitrogen can put it further. Its conduction edge passes over up to as many empty levels that are spread over fewer than ten atoms.", "notes_on_the_results": {"caveats": ["The channel has next to no gap in this calculation, and any that the real one has would lower the barrier for electrons."]}, "run_times": ["r²SCAN and HSE06 on the channel's crystal in our DFT code (8 atoms): 59 s on 16 vCPUs (AMD EPYC).", "melt, quench and vibrations of the glass with PET-MAD, 6 runs (111 atoms): 2,100 to 2,562 s each on 4 vCPUs (AMD EPYC).", "r²SCAN relaxation of the glass in our DFT code, 6 runs (111 atoms): 136 to 384 s each on 16 vCPUs (AMD EPYC, Intel Xeon).", "levels of the glass in our DFT code, once with HSE06 and twice with dielectric-dependent PBE0, 6 runs (111 atoms): 381 to 595 s each on 16 vCPUs (AMD EPYC, Intel Xeon).", "melt and quench of the insulator on the channel with PET-MAD, 10 runs (292 atoms): 833 to 1,866 s each on 16 vCPUs (AMD EPYC, Intel Xeon).", "r²SCAN relaxation of the stack in our DFT code, 10 runs (292 atoms): 406 to 2,003 s each on 16 vCPUs (AMD EPYC, Intel Xeon)."]}